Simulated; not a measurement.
{"step": "CH4* → CH3* + H*", "covered_by": "CH3*, 6 in the cell, or 5.2 a nm²", "face": "NiSi(111)", "about": "Part of a network of reactions for the thermal atomic layer deposition of NiSi on itself. The slab was cut from the crystal at rev-vdW-DF2's lattice (a = 5.156, b = 3.364, c = 5.600 Å), and is 8.2 Å thick, with its lowest 57% of atoms held and Ni and Si outermost. In rev-vdW-DF2 it had the lowest surface energy, by only 1 to 3%, of 39 endings of 9 low-index faces that aren't polar, each in its smallest cell, at chemical potentials midway between those of the film's equilibria with its two neighbouring solids. In rev-vdW-DF2's tests of this slab with Cl, CO and an adatom, a finer k-mesh than the energies' moved an energy of adsorption by up to 0.01 eV (0.8%), a wider cell (where the site was the same) by 0.009 eV (0.7%), and more held layers by 0.03 eV (2.3%), where the percentages are of those energies' mean size.", "method": "Plane-wave PAW DFT in our DFT code. rev-vdW-DF2 made the structures and vibrations, from starts that learned potentials proposed, and r²SCAN+rVV10, optB88-vdW and RPBE are single points on those structures. optB88-vdW is close kin to rev-vdW-DF2, so their agreement shows little. RPBE has no dispersion, so it binds large fragments too weakly, to the slab and to each other. A star marks what is adsorbed. Energies are electronic, with no zero-point energy unless they say so. PET-MAD ran with D3 dispersion. The slab is Ni42Si48, with its lowest 51 atoms held, in a cell of 1.16 nm² by 25 Å, with a dipole correction. Its k-mesh is 2×2 shifted for structures and 3×3 shifted for energies, which are extrapolated from a Gaussian smearing of 0.2 eV. Each energy had a search for lower electronic states. rev-vdW-DF2's also tested for a magnet, and the other methods have spin only where it found one. In a bond or a structure the slab's atoms are marked (s) and the layer's (l), and z is from the slab's highest atom under the layer alone. Atoms count as bonded within 1.22 times the sum of their covalent radii plus 0.1 Å, and hollows of different stacking aren't told apart. Wavenumbers are with the slab held still, so by the reduced mass the stretch of a bond to one of its atoms is too low, by up to about half where that atom is much the lighter. The layer is held still too, so the stretch of a heavy atom's bond to one of its light atoms can be several times too low. The layer's copies are spectators, and whatever the equation names is added to them. Every structure has that same count, which stay whole on the slab but are arranged anew, and its energy is taken against the layer alone, as its own search arranged it, which needn't be the lowest way. What is added can squeeze the spectators into the rest of a small cell, which can cost more than on a wide face at this coverage. Only a metal atom that is added, bare or in a complex, may bond to spectators, and not if one of its ligands is their like. Any other bond to one counts as another species, and so as another step. Whether such a layer would form, or last at a process's temperature, isn't tested here. Each reactant and product is at its lowest found, in a cell of its own with the whole layer.", "the_layer_alone_in_rev-vdW-DF2": {"copies_by_their_bonds": {"C to 1 Si": 6}}, "search": "The learned potential PET-MAD began 18 scans and 40 guesses with the bonds half made, tried tops in 112 further arrangements of the spectators, and refined the lowest. DFT tried 2 of its lowest paths, and a lower one may exist. Moves between sites, of the spectators too, are taken to be faster than the step.", "known_errors": ["Against 15 barriers of small molecules on Ru, Rh, Ir and NiAl, derived from measurements (three are those of functionals that match molecular beams, one of them RPBE), the mean absolute error was 0.41 eV (46% of the mean size) in rev-vdW-DF2, 0.50 (55%) in r²SCAN+rVV10, 0.35 (39%) in optB88-vdW and 0.16 (18%) in RPBE. On average rev-vdW-DF2 put the 7 from the gas 0.56 eV (77%) too low, the 5 splittings on the surface 0.29 eV (31%) too low and the 3 recombinations 0.28 eV (22%) too high. In rev-vdW-DF2, 29 differences between them of over 0.2 eV (0.87 on average) were 58% off, and 86% had the right sign. So rev-vdW-DF2 missed our pass mark (0.2 eV and 25%, with differences under 50% off and 85% right in sign). RPBE met it. Trends between faces are barely tested. No measured case had a halogen, a precursor or a large ligand, or was on Mo or a silicide.", "That check is of clean faces. Among spectators only two values were checked, water's binding among O on Ru and CO's barrier to burning among O on Rh (with 0.44 of a layer, against the measured 0.5), and the mean absolute error was 0.18 eV (20% of the mean size) in rev-vdW-DF2, 0.33 (37%) in r²SCAN+rVV10, 0.18 (21%) in optB88-vdW and 0.27 (30%) in RPBE. These are too few for a pass.", "A lower arrangement may exist. A fragment that is no step's reactant has seldom had such a start.", "Of 161 random states and tops on covered faces, a search twice as long from another seed found one lower by over 0.1 eV for 29 (18%), by 1.12 eV at most, and only a higher one for 25. It found one for 1 of the 2 that had none.", "In 14 random cases with no spin in the narrower cells, VASP's r²SCAN+rVV10 gave the saddles' heights over their two ends within 0.008 eV of this program's on average (1.0% of their mean size), and 0.04 eV at worst."], "outcome": "The top is a saddle that was converged on DFT's forces, with a negative curvature along its mode. DFT relaxations from its two sides gave the structures before and after it. Those could stop at 0.05 eV/Å, so either may be a shelf and no true minimum.", "top_above_the_reactants_eV": {"covered": {"rev-vdW-DF2": 1.66, "r²SCAN+rVV10": 1.69, "optB88-vdW": 1.76, "RPBE": 2.1, "range": "0.44 eV, 24% of their mean size (0.10 eV without RPBE)"}, "clean": {"rev-vdW-DF2": 1.2, "r²SCAN+rVV10": 1.09, "optB88-vdW": 1.33, "RPBE": 1.43}}, "top_above_the_free_molecule_eV": {"covered": {"rev-vdW-DF2": 1.49, "r²SCAN+rVV10": 1.52, "optB88-vdW": 1.53, "RPBE": 2.18, "range": "0.69 eV, 41% of their mean size (0.04 eV without RPBE)", "signs": "agree"}, "clean": {"rev-vdW-DF2": 1.05, "r²SCAN+rVV10": 0.92, "optB88-vdW": 1.13, "RPBE": 1.5}}, "top_above_the_products_eV": {"covered": {"rev-vdW-DF2": 0.72, "r²SCAN+rVV10": 0.88, "optB88-vdW": 0.73, "RPBE": 0.7, "range": "0.18 eV, 24% of their mean size (0.16 eV without RPBE)"}, "clean": {"rev-vdW-DF2": 2.12, "r²SCAN+rVV10": 2.24, "optB88-vdW": 2.23, "RPBE": 2.16}}, "reaction_energy_eV": {"covered": {"rev-vdW-DF2": 0.94, "r²SCAN+rVV10": 0.81, "optB88-vdW": 1.02, "RPBE": 1.4, "range": "0.59 eV, 57% of their mean size (0.21 eV without RPBE)", "signs": "agree"}, "clean": {"rev-vdW-DF2": -0.91, "r²SCAN+rVV10": -1.16, "optB88-vdW": -0.9, "RPBE": -0.73}}, "rise_of_the_top_from_the_clean_face_eV": {"rev-vdW-DF2": 0.45, "r²SCAN+rVV10": 0.59, "optB88-vdW": 0.4, "RPBE": 0.69, "range": "0.29 eV, 54% of their mean size (0.19 eV without RPBE)", "signs": "agree"}, "rates": {"about": "By transition-state theory, at kT/h over the highest in free energy of the top and the two sides, with no tunnelling, diffusion or count of equivalent paths. Where two fragments meet, a constant is per site, and is to be multiplied by both coverages. The adsorbate's atoms vibrate harmonically on a rigid slab, with imaginary modes and those under 50 cm⁻¹ raised to that, which understates the entropy of what is loosely bound. They leave out the layer's own vibrations and the entropy of its arrangements.", "°C": [200, 300, 400], "forward": {"rev-vdW-DF2_zero_point_change_to_the_top_eV": -0.1, "rev-vdW-DF2_prefactor_over_the_top_at_300_°C_per_s": "4.0e+10", "log10_rate_constant_per_s": {"rev-vdW-DF2": [-6.0, -3.1, -1.1], "r²SCAN+rVV10": [-6.3, -3.4, -1.3], "optB88-vdW": [-7.0, -4.0, -1.8], "RPBE": [-10.7, -7.0, -4.4], "range": [4.7, 3.9, 3.3], "range_without_RPBE": [1.0, 0.9, 0.7]}}, "backward": {"rev-vdW-DF2_zero_point_change_to_the_top_eV": -0.01, "rev-vdW-DF2_prefactor_over_the_top_at_300_°C_per_s": "2.7e+13", "log10_rate_constant_per_s": {"rev-vdW-DF2": [5.8, 7.2, 8.2], "r²SCAN+rVV10": [4.1, 5.8, 7.0], "optB88-vdW": [5.6, 7.0, 8.0], "RPBE": [6.0, 7.3, 8.3], "range": [1.9, 1.5, 1.3], "range_without_RPBE": [1.7, 1.4, 1.2]}}, "from_the_gas": {"about": "Of an ideal gas that is trapped at every collision, and then either leaves or takes this step, on 15 sites a nm². It assumes a free way to where the path begins, which may be a ready hole in the layer, so the real chance may be orders of magnitude lower.", "collisions_per_site_and_s_at_10_Pa": [20000.0, 18000.0, 17000.0], "log10_chance_per_collision_if_the_way_in_is_free": {"rev-vdW-DF2": [-17.5, -14.8, -12.8], "r²SCAN+rVV10": [-17.8, -15.0, -13.0], "optB88-vdW": [-17.9, -15.1, -13.1], "RPBE": [-24.9, -20.9, -18.0], "range": [7.4, 6.1, 5.2], "range_without_RPBE": [0.4, 0.3, 0.3]}}}, "in_rev-vdW-DF2": {"apart": {"CH4*": "it lies clear of the slab", "CH3*": "C to 1 Ni and 1 Si", "H*": "H to 1 Ni and 1 Si"}, "along_the_path": {"before": {"eV_against_the_top_on_the_structures_mesh": -1.65, "parting_C1–H3_Å": 1.1, "bonded": "it lies clear of the slab"}, "top": {"eV_against_the_top_on_the_structures_mesh": 0.0, "parting_C1–H3_Å": 1.78, "bonded": "C to 1 Ni; H to 1 Ni and 1 Si"}, "after": {"eV_against_the_top_on_the_structures_mesh": -0.35, "parting_C1–H3_Å": 2.48, "bonded": "C to 1 Ni; H to 2 Ni and 1 Si"}}, "at_the_top": {"bonds_to_the_slab_Å": {"C1–Ni(s)": [2.11], "H3–Ni(s)": [1.48], "H3–Si(s)": [1.87]}, "own_bonds_Å": {"C1–H2": 1.1, "C1–H4": 1.1, "C1–H5": 1.1}, "bader_charge_e": -0.32, "bader_charges_e": {"C1": -0.17, "H2": -0.0, "H3": -0.15, "H4": 0.0, "H5": 0.0}, "work_function_eV": {"the_layer_alone": 4.12, "with_it": 4.06}, "wavenumbers_cm-1": "603i 115 134 229 376 401 768 856 1173 1400 1418 1998 2944 3027 3049", "to_the_nearest_spectators_Å": ["H4–H(l) 2.11", "H5–H(l) 2.19", "H2–H(l) 2.29"], "structure_Å": "C1 0.00 0.00 1.87; H2 0.56 -0.92 2.07; H3 -1.39 -0.66 0.99; H4 -0.77 0.11 2.65; H5 0.67 0.87 1.95; Ni(s) -0.66 -0.03 -0.13; Si(s) -2.89 -0.89 -0.10; H(l) -2.30 1.52 2.30; H(l) 2.68 1.74 1.94; H(l) 1.95 -2.74 1.97"}}, "run_times": ["a search for a fragment's layers with the learned potential PET-MAD (154 atoms): 2,962 s on 16 vCPUs (AMD EPYC).", "anneals by molecular dynamics, and relaxations with a learned potential, and not DFT (114 atoms): 121 s on one shared H100.", "relaxations with a learned potential, and not DFT (114 atoms): 2 s on one shared H100.", "rev-vdW-DF2 relaxation of a slab in our DFT code, 5 runs (114 atoms): 106 to 122 s each on 16 vCPUs (AMD EPYC, Intel Xeon).", "rev-vdW-DF2 single point on a slab in our DFT code, with a search for lower electronic states, 3 runs (114 to 119 atoms): 39 to 487 s each on 16 vCPUs (AMD EPYC, Intel Xeon).", "a search for a fragment's poses with the learned potential PET-MAD (95 atoms): 134 s on 16 vCPUs (AMD EPYC).", "a search for a step's saddles with the learned potential PET-MAD, 2 runs (95 to 119 atoms): 1,653 to 2,490 s each on 16 vCPUs (AMD EPYC, Intel Xeon).", "a search for a fragment's poses among spectators with the learned potential PET-MAD (119 atoms): 563 s on 16 vCPUs (AMD EPYC).", "rev-vdW-DF2 search for a saddle and its ends in our DFT code, with the learned potential PET-MAD choosing the steps (119 atoms): 1,204 s on 16 vCPUs (Intel Xeon).", "r²SCAN+rVV10 single point on a slab in our DFT code, with a search for lower electronic states, 2 runs (114 to 119 atoms): 160 to 222 s each on 16 vCPUs (AMD EPYC).", "optB88-vdW single point on a slab in our DFT code, with a search for lower electronic states, 2 runs (114 to 119 atoms): 64 to 71 s each on 16 vCPUs (AMD EPYC).", "RPBE single point on a slab in our DFT code, with a search for lower electronic states, 2 runs (114 to 119 atoms): 46 to 58 s each on 16 vCPUs (AMD EPYC, Intel Xeon).", "rev-vdW-DF2 force constants of an adsorbate by finite differences in our DFT code (119 atoms): 644 s on 16 vCPUs (Intel Xeon)."]}